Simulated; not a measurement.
{"formula": "Hf10C9", "space_group": "C2/c", "property": "relaxed structure and formation energy", "method": {"name": "r²SCAN", "program": "dft", "known_error": "On alloys and other crystals with few anions or none in our tests, it missed measured formation enthalpies by 0.05 eV per atom and volumes by 1.5% on average. Its competing phases and elements may have used any of our builds. Put on one zero, their energies agreed within 0.13 meV per atom in nine of ten, but about one magnetic run in fifty ended in another state."}, "notes": ["A learned potential took the relaxation's first steps, and DFT finished it. No distortion of lower symmetry was looked for, except any that an order of spins or orbitals brings, so the crystal may be unstable against one.", "The values with spin–orbit coupling rest on a further run, with no atom moved. All the others leave it out.", "The hull is built from a list of measured and predicted phases of these elements, in the same method. Most of those were relaxed by a learned potential and then loosely by DFT, which in a few left the potential's cell as it was.", "In our tests the cohesive energies of 22 transition metals missed by 0.4 eV per atom on average, and a compound carries its elements' errors in proportion.", "The states at the Fermi level are averaged over about 0.1 eV.", "A label such as Hf1 counts that element's sites, in the structure's order.", "The formation energy is relative to hcp Hf and graphite.", "Our list of phases has no other structure of this formula, so none was compared."], "values": {"formation_energy_eV_per_atom": -1.059, "energy_above_hull_meV_per_atom": 0, "cohesive_energy_eV_per_atom": 8.01, "band_gap_eV": 0.0, "states_at_fermi_level_per_eV_per_atom": 0.2, "unenhanced_sommerfeld_coefficient_mJ_per_K2_per_mol_of_atoms": 0.47, "density_g_per_cm3": 12.57, "volume_Å3_per_atom": 13.17, "magnetic_order": "none", "formation_energy_with_spin_orbit_eV_per_atom": -1.06, "band_gap_with_spin_orbit_eV": 0.0, "states_at_fermi_level_with_spin_orbit_per_eV_per_atom": 0.2, "dimensions_of_bonding": 3, "is_polar": false, "nearest_neighbours_Å": {"Hf–C": 2.2}, "neighbours": {"Hf1, Hf2 and Hf4": "5 C at 2.20 to 2.36 Å and 12 Hf at 3.17 to 3.43 Å", "Hf3 and Hf5": "6 C at 2.30 to 2.37 Å and 12 Hf at 3.23 to 3.32 Å [HfC₆ octahedron]", "C1, C2, C3, C4 and C5": "6 Hf at 2.20 to 2.37 Å"}, "lowest_mixture_of_other_formulas": [{"formula": "Hf6C5", "space_group": "C2/m", "share_of_atoms": 0.579, "formation_energy_eV_per_atom": -1.04, "structure_is_from": "Alexandria"}, {"formula": "HfC", "space_group": "Fm-3m", "share_of_atoms": 0.421, "formation_energy_eV_per_atom": -1.086, "structure_is_from": "the Materials Project"}], "energy_above_that_mixture_meV_per_atom": 0}, "structure": {"cell": {"a": 16.06, "b": 6.578, "c": 10.879, "beta": 119.46}, "sites": [["Hf", "8f", 0.0521, 0.1341, 0.1449], ["Hf", "8f", 0.0525, 0.3837, 0.6486], ["Hf", "8f", 0.1491, 0.3724, 0.4474], ["Hf", "8f", 0.1556, 0.1232, 0.9559], ["Hf", "8f", 0.2477, 0.1246, 0.7497], ["C", "4e", 0, 0.3761, 0.25], ["C", "8f", 0.0993, 0.1241, 0.5502], ["C", "8f", 0.0984, 0.3737, 0.0508], ["C", "8f", 0.1985, 0.1226, 0.3499], ["C", "8f", 0.2008, 0.3737, 0.8518]], "relaxed_in": "r²SCAN", "before_relaxation": {"source": "a guess, made by putting other elements into another crystal's structure, and relaxing or resizing it with learned potentials", "space_group": "C2/c", "cell": {"a": 16.073, "b": 6.58, "c": 10.884, "beta": 119.46}, "sites": [["Hf", "8f", 0.0522, 0.135, 0.1446], ["Hf", "8f", 0.0535, 0.3854, 0.6482], ["Hf", "8f", 0.149, 0.3727, 0.448], ["Hf", "8f", 0.1567, 0.1223, 0.9583], ["Hf", "8f", 0.2477, 0.1253, 0.7489], ["C", "4e", 0, 0.3752, 0.25], ["C", "8f", 0.0989, 0.1238, 0.5497], ["C", "8f", 0.0989, 0.3738, 0.049], ["C", "8f", 0.1986, 0.1231, 0.3493], ["C", "8f", 0.1996, 0.3738, 0.8504]]}}, "notes_on_the_results": {"notes": ["Through their 5 C, Hf1, Hf2 and Hf4 each share edges with 8 Hf, and corners with 9 Hf (Hf–C–Hf 94 to 179°). Through their 6 C, Hf3 and Hf5 each share edges with 12 Hf, and corners with 6 Hf (Hf–C–Hf 176 to 179°).", "The relaxed crystal is itself among the listed phases, one built by analogy with a form of Zr₁₀C₉.", "No lower state came from starting with parallel spins."]}, "run_times": {"relaxation_and_ground_state": ["The learned potential PET-MAD, first guess at the structure, which DFT may not use (38 atoms): 26 s on 4 vCPUs (AMD EPYC).", "r²SCAN single point, 5 runs (38 atoms): from 19 s (24 k-points, spin-polarised) to 45 s (192 k-points) on 16 vCPUs (AMD EPYC), summing to 2.4 min.", "r²SCAN relaxation (38 atoms, 100 k-points, 4 steps): 45 s on 16 vCPUs (AMD EPYC).", "r²SCAN single point with band energies (38 atoms, 100 k-points, bands at 156 k-points): 95 s on 16 vCPUs (AMD EPYC).", "r²SCAN single point with density of states (38 atoms, 45 k-points, 360-point k-mesh for the density of states): 52 s on 16 vCPUs (AMD EPYC).", "r²SCAN+SOC single point with density of states (38 atoms, 45 k-points, 360-point k-mesh for the density of states): 3.9 min on 16 vCPUs (AMD EPYC).", "Together these used 2.6 vCPU-hours."]}}